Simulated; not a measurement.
{"material": "amorphous Y₀.₇Si₀.₃O₁.₆₅ on monolayer MoS₂", "family": "amorphous insulators on monolayer channels", "design": {"channel": "MoS2", "host": "Y", "guest": "Si", "share": 0.3, "nitrogen": 0}, "what": "one periodic stack of amorphous Y₀.₇Si₀.₃O₁.₆₅ and monolayer MoS₂, with two interfaces", "formula": "Mo12Y30H8O75S24Si13", "method": "A stack is periodic, with one perfect trigonal prismatic sheet of 12 formula units between the two faces of a film of the insulator. The film was melted and quenched alone by the learned potential PET-MAD, with every mass set to 25 u, and four hydrogens on each face, which extra anions balance (two H₂O in an oxide). Restraints kept it within 21 Å, the anions apart, and each hydrogen on an anion near its face. That potential, with D3's dispersion, laid the sheet on the film and set the stack's height. Then r²SCAN+rVV10 relaxed its atoms for up to about eight steps at Γ, and r²SCAN at one other k-point lined up the sheet and the film's middle by the potentials at their atoms. The insulator's edges are medians over 6 cells of the glass alone, which PET-MAD quenched and r²SCAN relaxed. They are from PBE0 with 1/ε∞ of exact exchange, in one snapshot of PET-MAD's zero-point and 300 K vibrations. The sheet is cut from the 2H crystal, as r²SCAN+rVV10 relaxes that. Its edges are the free sheet's in HSE06, each moved as spin–orbit coupling moves r²SCAN's. The code is our DFT code, but for the crystal, the spin–orbit shifts and the glass's ε∞, which are VASP's.", "check_against_measurements": {"summary": "This method failed its check, against 20 barriers for holes by photoemission on MoS₂ and WS₂ of one or more layers. A change of insulator was 1.31 eV off (root mean square), where 0.5 was allowed and predicting no change gives 1.28. The values were 1.0 eV off, and the worst, one each of TiO₂ and ZnO, 2.5 eV. Three changes of channel on silica were 0.95 eV off, against 0.57. Six conduction edges by internal photoemission were from 0.4 eV too low to 1.4 eV too high. These figures are from before hydrogen was tethered to the anions in the melt. The channel's gap, which the barrier for electrons subtracts, is unchecked, as are the density, the permittivity and the bonds.", "properties": {}}, "caveats": ["The barriers rest on the dipoles of the film's faces, which the potential and the assumed amount of hydrogen set, and the standard errors leave that out. The potential feels no long-range field, and nothing keeps a film unpolarised. So a stack's barriers are for the film's middle, between faces whose own can differ by 2 eV. An insulator that is grown on a sheet may meet it quite differently, and its screening of the sheet's gap isn't included.", "A stack has a gap if r²SCAN gives it over 0.3 eV at its one k-point. The others are averaged in, and the mean is unsound if they are the majority.", "By our own rule, a cell is partly crystallised if its cations' strongest Bragg peak is over half a perfect crystal's. Glassy ones have 0.15 to 0.4 of it, and some lie between.", "The hybrid's gaps of these glasses can miss those of real films by about 2 eV either way. Silica's is 9.9 eV against a measured 8.9 (Afanas'ev and Stesmans, 2000).", "The quick quench leaves defects in some films, such as molecules of water, or silicon with under four anions."], "this_stack": {"electron_barrier_ev": 2.988, "hole_barrier_ev": 1.474, "r2scan_gap_at_one_k_point_ev": 1.996}, "mean_of_all_stacks": {"electron_barrier_ev": 3.145, "hole_barrier_ev": 1.318, "percent_with_a_gap": 100.0}, "partly_crystallised": false, "strongest_bragg_peak_of_the_cations": 0.19, "closest_pair_across_without_hydrogen": {"atoms": "S–O", "angstrom": 2.92}, "hydrogens_on_no_anion": 0, "quench_ps": 15.0, "structure_from_learned_potential": {"lattice_angstrom": [[11.0, 0.0, 0.0], [-5.5, 9.526, 0.0], [0.0, 0.0, 24.812]], "sites_fractional": [["Mo", 0.1555, 0.6351, 0.0564], ["S", 0.8231, 0.3013, 0.9931], ["S", 0.8216, 0.301, 0.1173], ["Mo", 0.3226, 0.9676, 0.0578], ["S", 0.9905, 0.6369, 0.9935], ["S", 0.9897, 0.6347, 0.1192], ["Mo", 0.1592, 0.1367, 0.0576], ["S", 0.8247, 0.8032, 0.9937], ["S", 0.8222, 0.8012, 0.1195], ["Mo", 0.3234, 0.4692, 0.0563], ["S", 0.9923, 0.1363, 0.995], ["S", 0.9904, 0.1362, 0.1191], ["Mo", 0.4897, 0.8015, 0.0559], ["S", 0.1569, 0.4694, 0.9934], ["S", 0.1572, 0.4707, 0.1189], ["Mo", 0.4905, 0.3025, 0.0564], ["S", 0.158, 0.9704, 0.9947], ["S", 0.1565, 0.9687, 0.1203], ["Mo", 0.6578, 0.6365, 0.0559], ["S", 0.3228, 0.3019, 0.9945], ["S", 0.3258, 0.3048, 0.1197], ["Mo", 0.8232, 0.9675, 0.0567], ["S", 0.4906, 0.6353, 0.9929], ["S", 0.4909, 0.6359, 0.1186], ["Mo", 0.6567, 0.1332, 0.0562], ["S", 0.3208, 0.8026, 0.9948], ["S", 0.3229, 0.8003, 0.1193], ["Mo", 0.8239, 0.4699, 0.0557], ["S", 0.4896, 0.1317, 0.9954], ["S", 0.4915, 0.1364, 0.1194], ["Mo", 0.9898, 0.8021, 0.057], ["S", 0.6567, 0.469, 0.9933], ["S", 0.6579, 0.4706, 0.1186], ["Mo", 0.9911, 0.3037, 0.0561], ["S", 0.659, 0.9692, 0.9935], ["S", 0.6553, 0.9672, 0.1187], ["Si", 0.9226, 0.2372, 0.5649], ["Si", 0.302, 0.9938, 0.4002], ["Y", 0.2158, 0.6556, 0.4522], ["O", 0.1786, 0.0886, 0.5427], ["O", 0.9095, 0.8622, 0.6066], ["O", 0.3128, 0.0818, 0.346], ["O", 0.9163, 0.8631, 0.5014], ["O", 0.4619, 0.2483, 0.903], ["O", 0.5716, 0.7161, 0.7291], ["Y", 0.4063, 0.9292, 0.6385], ["O", 0.0464, 0.1034, 0.786], ["O", 0.8085, 0.9439, 0.6967], ["O", 0.8876, 0.6932, 0.7454], ["O", 0.1689, 0.1726, 0.6809], ["O", 0.1774, 0.8114, 0.6126], ["Si", 0.6057, 0.531, 0.4464], ["Y", 0.97, 0.2253, 0.2306], ["O", 0.425, 0.3809, 0.7144], ["O", 0.0511, 0.2489, 0.5289], ["O", 0.4551, 0.0864, 0.4293], ["O", 0.678, 0.7479, 0.5587], ["O", 0.8296, 0.6172, 0.5582], ["O", 0.9426, 0.0378, 0.8817], ["O", 0.5227, 0.4969, 0.5035], ["O", 0.4734, 0.8485, 0.8828], ["Y", 0.9868, 0.1798, 0.7119], ["Si", 0.8337, 0.7672, 0.5531], ["Y", 0.3311, 0.5332, 0.7069], ["O", 0.7534, 0.7958, 0.3014], ["O", 0.1859, 0.764, 0.2605], ["O", 0.381, 0.6407, 0.2797], ["O", 0.6424, 0.6901, 0.4271], ["O", 0.9739, 0.5715, 0.6743], ["Si", 0.2491, 0.4873, 0.2883], ["Y", 0.5914, 0.0864, 0.4945], ["O", 0.4768, 0.7848, 0.4719], ["O", 0.7723, 0.1046, 0.5452], ["O", 0.8829, 0.6908, 0.2378], ["Y", 0.8399, 0.1428, 0.8394], ["Y", 0.6628, 0.5538, 0.7378], ["Y", 0.5317, 0.7206, 0.8282], ["Si", 0.4772, 0.3104, 0.6669], ["O", 0.9404, 0.3917, 0.5712], ["Y", 0.0636, 0.0983, 0.4738], ["Y", 0.3775, 0.8244, 0.3102], ["O", 0.9073, 0.3864, 0.2287], ["Y", 0.1923, 0.2431, 0.5995], ["O", 0.0148, 0.3611, 0.8293], ["O", 0.5619, 0.0338, 0.3087], ["Y", 0.941, 0.4601, 0.7581], ["O", 0.8064, 0.3949, 0.3357], ["O", 0.4206, 0.0039, 0.552], ["Y", 0.9454, 0.3364, 0.3728], ["Y", 0.5964, 0.2067, 0.357], ["O", 0.6382, 0.4364, 0.6556], ["O", 0.9658, 0.189, 0.3174], ["O", 0.4117, 0.2949, 0.6069], ["O", 0.9491, 0.9906, 0.3949], ["O", 0.5872, 0.5528, 0.8203], ["Y", 0.6141, 0.4202, 0.5648], ["Y", 0.4172, 0.0407, 0.8632], ["Y", 0.4394, 0.6554, 0.5526], ["O", 0.5157, 0.8318, 0.6047], ["O", 0.3833, 0.9186, 0.7833], ["Si", 0.9064, 0.8048, 0.2827], ["O", 0.9556, 0.747, 0.3356], ["Y", 0.636, 0.3802, 0.8466], ["O", 0.5911, 0.9729, 0.6983], ["Si", 0.5155, 0.725, 0.4193], ["O", 0.7592, 0.5477, 0.4441], ["Y", 0.8945, 0.4918, 0.4983], ["O", 0.7392, 0.1514, 0.4001], ["O", 0.9892, 0.849, 0.8308], ["O", 0.0579, 0.7135, 0.4754], ["O", 0.8683, 0.5106, 0.8434], ["Si", 0.0468, 0.0194, 0.8421], ["O", 0.0271, 0.4555, 0.4448], ["O", 0.708, 0.3884, 0.7601], ["Y", 0.9336, 0.7803, 0.4206], ["O", 0.4563, 0.195, 0.798], ["O", 0.2097, 0.2727, 0.4185], ["O", 0.6771, 0.3072, 0.5136], ["Y", 0.1984, 0.9078, 0.5314], ["O", 0.2351, 0.6423, 0.538], ["Y", 0.1214, 0.562, 0.6219], ["O", 0.7688, 0.0319, 0.2434], ["Y", 0.6027, 0.1509, 0.7533], ["O", 0.125, 0.5059, 0.3201], ["O", 0.6484, 0.1636, 0.8478], ["O", 0.2136, 0.0751, 0.8501], ["O", 0.3023, 0.5004, 0.6186], ["Si", 0.6627, 0.8915, 0.7289], ["Si", 0.0302, 0.7902, 0.7789], ["Si", 0.2849, 0.7579, 0.7642], ["O", 0.2783, 0.8354, 0.3887], ["O", 0.6841, 0.9278, 0.7934], ["Y", 0.002, 0.776, 0.6631], ["O", 0.9442, 0.1762, 0.6226], ["O", 0.1058, 0.4192, 0.7059], ["O", 0.0135, 0.9698, 0.2731], ["O", 0.4524, 0.1557, 0.6854], ["Y", 0.2629, 0.136, 0.7547], ["O", 0.2966, 0.3913, 0.3291], ["O", 0.5438, 0.8171, 0.367], ["O", 0.3656, 0.5648, 0.4136], ["Y", 0.9688, 0.5765, 0.2825], ["Y", 0.1212, 0.116, 0.338], ["Si", 0.3399, 0.4093, 0.3924], ["O", 0.8308, 0.2172, 0.7551], ["O", 0.3278, 0.6455, 0.7893], ["O", 0.1297, 0.9084, 0.7344], ["Y", 0.7454, 0.9977, 0.3347], ["O", 0.4936, 0.4194, 0.4013], ["O", 0.1848, 0.3813, 0.2383], ["O", 0.1191, 0.7031, 0.7864], ["Y", 0.744, 0.9411, 0.6109], ["O", 0.2913, 0.7321, 0.6987], ["O", 0.1739, 0.9772, 0.4385], ["H", 0.8098, 0.3469, 0.2194], ["H", 0.1685, 0.833, 0.2437], ["H", 0.667, 0.715, 0.2905], ["H", 0.6872, 0.9811, 0.2213], ["H", 0.4603, 0.8237, 0.9203], ["H", 0.9375, 0.5431, 0.8715], ["H", 0.0965, 0.4153, 0.851], ["H", 0.3728, 0.2374, 0.8913]]}, "structure_after_r2scan": {"lattice_angstrom": [[11.0, 0.0, 0.0], [-5.5, 9.526, 0.0], [0.0, 0.0, 24.812]], "sites_fractional": [["Mo", 0.1276, 0.5878, 0.0621], ["S", 0.7953, 0.2543, 0.9985], ["S", 0.7928, 0.2518, 0.124], ["Mo", 0.2948, 0.9205, 0.063], ["S", 0.9617, 0.589, 0.9992], ["S", 0.9617, 0.5879, 0.1254], ["Mo", 0.1304, 0.0887, 0.0629], ["S", 0.7959, 0.7555, 0.9994], ["S", 0.7947, 0.7547, 0.1258], ["Mo", 0.2953, 0.421, 0.0621], ["S", 0.9631, 0.0877, 0.0003], ["S", 0.9632, 0.0885, 0.1253], ["Mo", 0.4618, 0.754, 0.0621], ["S", 0.1286, 0.4215, 0.9987], ["S", 0.1286, 0.4221, 0.1243], ["Mo", 0.4627, 0.2548, 0.0619], ["S", 0.1285, 0.9217, 0.9999], ["S", 0.1288, 0.9209, 0.1262], ["Mo", 0.6294, 0.5888, 0.0625], ["S", 0.2953, 0.254, 0.9994], ["S", 0.2975, 0.2562, 0.1255], ["Mo", 0.7951, 0.9208, 0.0628], ["S", 0.4625, 0.5879, 0.999], ["S", 0.4615, 0.5876, 0.1253], ["Mo", 0.6277, 0.086, 0.0614], ["S", 0.2944, 0.7546, 0.9997], ["S", 0.2954, 0.7536, 0.1255], ["Mo", 0.7959, 0.4217, 0.0621], ["S", 0.4599, 0.0852, 0.9994], ["S", 0.4629, 0.0881, 0.1251], ["Mo", 0.9616, 0.7549, 0.0628], ["S", 0.63, 0.423, 0.9997], ["S", 0.6293, 0.4215, 0.1253], ["Mo", 0.9622, 0.255, 0.0618], ["S", 0.6299, 0.9203, 0.9991], ["S", 0.627, 0.92, 0.1251], ["Si", 0.9312, 0.2519, 0.5633], ["Si", 0.3105, 0.0067, 0.3972], ["Y", 0.2219, 0.6695, 0.4497], ["O", 0.1832, 0.0993, 0.5404], ["O", 0.9196, 0.8819, 0.6038], ["O", 0.3262, 0.0949, 0.3424], ["O", 0.9158, 0.8741, 0.4983], ["O", 0.481, 0.2539, 0.9052], ["O", 0.581, 0.7319, 0.7275], ["Y", 0.4134, 0.9455, 0.6366], ["O", 0.0604, 0.1246, 0.7853], ["O", 0.8211, 0.9587, 0.6958], ["O", 0.897, 0.7094, 0.7437], ["O", 0.1832, 0.1951, 0.6794], ["O", 0.1847, 0.8278, 0.6107], ["Si", 0.6108, 0.5419, 0.4446], ["Y", 0.9837, 0.2207, 0.2323], ["O", 0.4348, 0.3964, 0.7136], ["O", 0.0592, 0.2636, 0.5268], ["O", 0.4623, 0.0971, 0.4274], ["O", 0.6823, 0.7562, 0.5602], ["O", 0.8423, 0.6353, 0.5569], ["O", 0.9568, 0.059, 0.8805], ["O", 0.5286, 0.5103, 0.5017], ["O", 0.4659, 0.8527, 0.8815], ["Y", 0.9978, 0.1966, 0.7095], ["Si", 0.8402, 0.7825, 0.5518], ["Y", 0.3372, 0.5441, 0.7046], ["O", 0.7655, 0.8067, 0.3019], ["O", 0.1962, 0.7738, 0.2555], ["O", 0.3897, 0.6518, 0.2774], ["O", 0.6481, 0.7007, 0.4246], ["O", 0.9813, 0.5878, 0.6726], ["Si", 0.2574, 0.4993, 0.2875], ["Y", 0.5993, 0.104, 0.4942], ["O", 0.4828, 0.7957, 0.4701], ["O", 0.7805, 0.1189, 0.5437], ["O", 0.897, 0.7087, 0.2359], ["Y", 0.8539, 0.1613, 0.8362], ["Y", 0.6721, 0.5699, 0.736], ["Y", 0.5387, 0.7347, 0.8253], ["Si", 0.4861, 0.3274, 0.6652], ["O", 0.949, 0.4063, 0.5697], ["Y", 0.0644, 0.1074, 0.473], ["Y", 0.3853, 0.8352, 0.3078], ["O", 0.9217, 0.3875, 0.2297], ["Y", 0.2011, 0.2571, 0.5968], ["O", 0.0256, 0.3815, 0.8287], ["O", 0.5717, 0.0441, 0.3063], ["Y", 0.9491, 0.4762, 0.7558], ["O", 0.8149, 0.4082, 0.3329], ["O", 0.4272, 0.02, 0.5506], ["Y", 0.9534, 0.3493, 0.3712], ["Y", 0.6047, 0.2162, 0.3544], ["O", 0.6469, 0.4552, 0.6543], ["O", 0.9774, 0.1996, 0.3186], ["O", 0.4209, 0.3129, 0.6052], ["O", 0.9477, 0.9984, 0.3934], ["O", 0.5931, 0.5664, 0.8186], ["Y", 0.624, 0.4403, 0.5634], ["Y", 0.4277, 0.0512, 0.8599], ["Y", 0.4448, 0.6702, 0.551], ["O", 0.522, 0.8495, 0.6013], ["O", 0.3937, 0.9342, 0.7786], ["Si", 0.9197, 0.8242, 0.2802], ["O", 0.9781, 0.7735, 0.3324], ["Y", 0.6431, 0.3926, 0.8444], ["O", 0.6048, 0.9883, 0.6952], ["Si", 0.5209, 0.7356, 0.4176], ["O", 0.7643, 0.5581, 0.4425], ["Y", 0.904, 0.5078, 0.4974], ["O", 0.7485, 0.1643, 0.398], ["O", 0.9987, 0.8678, 0.8282], ["O", 0.0653, 0.7301, 0.4724], ["O", 0.8741, 0.5195, 0.8436], ["Si", 0.0599, 0.0383, 0.841], ["O", 0.0327, 0.4709, 0.4425], ["O", 0.716, 0.4035, 0.7582], ["Y", 0.9359, 0.7902, 0.4179], ["O", 0.4671, 0.2099, 0.797], ["O", 0.2124, 0.2831, 0.417], ["O", 0.6857, 0.3235, 0.5136], ["Y", 0.2062, 0.9205, 0.5294], ["O", 0.2399, 0.6593, 0.5359], ["Y", 0.1301, 0.579, 0.6204], ["O", 0.7714, 0.0399, 0.2434], ["Y", 0.6134, 0.166, 0.7507], ["O", 0.1362, 0.5221, 0.3195], ["O", 0.6584, 0.1736, 0.8444], ["O", 0.2254, 0.0884, 0.8495], ["O", 0.3084, 0.5157, 0.6168], ["Si", 0.6747, 0.9071, 0.7275], ["Si", 0.0401, 0.8089, 0.7763], ["Si", 0.2929, 0.7726, 0.7606], ["O", 0.2855, 0.8477, 0.3861], ["O", 0.6935, 0.9434, 0.7921], ["Y", 0.0087, 0.792, 0.6605], ["O", 0.953, 0.1912, 0.621], ["O", 0.113, 0.4354, 0.7049], ["O", 0.0186, 0.9916, 0.2688], ["O", 0.4628, 0.1729, 0.6833], ["Y", 0.2751, 0.1544, 0.7532], ["O", 0.3041, 0.404, 0.3281], ["O", 0.549, 0.8278, 0.3654], ["O", 0.371, 0.5754, 0.4124], ["Y", 0.9786, 0.588, 0.2798], ["Y", 0.1287, 0.1204, 0.3404], ["Si", 0.3445, 0.4195, 0.3916], ["O", 0.8415, 0.2337, 0.7528], ["O", 0.3353, 0.6603, 0.7861], ["O", 0.1384, 0.9272, 0.7318], ["Y", 0.7555, 0.0075, 0.3358], ["O", 0.4976, 0.4286, 0.4003], ["O", 0.1934, 0.3913, 0.238], ["O", 0.1286, 0.721, 0.7837], ["Y", 0.7495, 0.9559, 0.6102], ["O", 0.2982, 0.7456, 0.6954], ["O", 0.179, 0.9946, 0.4326], ["H", 0.8211, 0.3364, 0.2258], ["H", 0.1795, 0.8406, 0.2365], ["H", 0.6798, 0.7345, 0.2858], ["H", 0.6837, 0.0261, 0.2295], ["H", 0.4127, 0.801, 0.9127], ["H", 0.9455, 0.5386, 0.8699], ["H", 0.1118, 0.4375, 0.8479], ["H", 0.3911, 0.2481, 0.8995]]}, "definitions": "The barrier for holes is the channel's valence edge less the insulator's, and that for electrons is the insulator's conduction edge less the channel's. By our own rule, the glass's valence edge passes over one filled level for every 20 anions, which in oxides usually puts it 0.2 to 0.7 eV under the highest, and with nitrogen can put it further. Its conduction edge passes over up to as many empty levels that are spread over fewer than ten atoms.", "run_times": ["r²SCAN and HSE06 on the channel in our DFT code, 2 runs (3 to 12 atoms): 8 to 30 s each on 16 vCPUs (AMD EPYC, Intel Xeon).", "melt, quench and vibrations of the glass with PET-MAD, 6 runs (106 atoms): 1,943 to 2,225 s each on 4 vCPUs (AMD EPYC).", "r²SCAN relaxation of the glass in our DFT code, 6 runs (106 atoms): 108 to 1,017 s each on 16 vCPUs (AMD EPYC, Intel Xeon).", "levels of the glass in our DFT code, once with HSE06 and twice with dielectric-dependent PBE0, 6 runs (106 atoms): 289 to 596 s each on 16 vCPUs (AMD EPYC, Intel Xeon).", "melt and quench of the film with PET-MAD, 16 runs (126 atoms): 1,366 to 2,150 s each on 4 vCPUs (AMD EPYC).", "relaxation of the sheet on the film with PET-MAD and D3, 16 runs (162 atoms): 492 to 650 s each on 4 vCPUs (AMD EPYC).", "r²SCAN+rVV10 relaxation of the stack in our DFT code, 16 runs (162 atoms): 65 to 199 s each on 16 vCPUs (AMD EPYC, Intel Xeon)."]}